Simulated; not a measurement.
{"series": "dissociative adsorption, as the cover of the other sites changes (reaction: GeH₃CH₃(g) → GeH₂CH₃* + H*; crystal: Si; face: (001)-2×1; at neighbouring atoms of two dimers in one row (bare Si and bare Si))", "what_changes": "the cover of the other sites", "about": "These values are gathered from the members' own records, and the series may have further members that aren't given here. A pair of members is compared in the methods that have both. The methods disagree on it if two put it in opposite orders, each by more than any stated margin, and it's otherwise too close to tell if one is within that margin. Signs are counted likewise. A percentage is null where the mean size is within the margin. Agreement between methods doesn't show that they're right.", "quantities": [{"quantity": "the barrier from the lowest earlier minimum on the surface to the saddle, in eV", "methods_and_checks": ["Plane-wave PAW DFT on slabs in the DFT code, with no zero-point terms. A learned potential proposed the structures, r²SCAN+rVV10 converged them, and any other method is a single point on those. This sort of step missed our check against measurements. Against 3 measured activation energies of hydrides' and HCl's sticking on Si(001) and Ge(001), with zero-point terms added and the lowest of our mechanisms for each, r²SCAN+rVV10 was off by 0.33 eV on average (98% of their mean size), and too low in each. On the same structures the error was 0.26 eV (77%) in HSE06-D3(BJ), 0.21 eV (62%) in rev-vdW-DF2, 0.19 eV (57%) in RPBE. An apparent activation energy of sticking is only a rough measure of the saddle's energy from the gas. RPBE has no dispersion term, so can put a state that dispersion binds, as it does a large adsorbed molecule, far too high. The methods' agreement is therefore also counted without it."], "members": [{"member": "H", "r²SCAN+rVV10": 0.07, "HSE06-D3(BJ)": 0.11, "rev-vdW-DF2": 0.07, "RPBE": 0.03}, {"member": "none", "note": "Its own record lists a doubt.", "r²SCAN+rVV10": 0.46, "HSE06-D3(BJ)": 0.6, "rev-vdW-DF2": 0.45, "RPBE": 0.38}], "agreement": {"margin": 0.03, "all methods but RPBE": {"on_each_member's_sign": {"agree": 2, "disagree": 0}, "on_each_pair's_order": {"agree": 1, "disagree": 0}}, "all methods": {"on_each_member's_sign": {"agree": 1, "disagree": 0, "too_close_to_tell": 1}, "on_each_pair's_order": {"agree": 1, "disagree": 0}}, "HSE06-D3(BJ) against r²SCAN+rVV10": {"on_each_member's_sign": {"agree": 2, "disagree": 0}, "on_each_pair's_order": {"agree": 1, "disagree": 0}, "mean_difference": 0.09, "mean_absolute_difference_as_percent_of_the_mean_size": 34.0, "mean_absolute_difference_in_changes_between_members_as_percent_of_their_mean_size": 25.6}, "rev-vdW-DF2 against r²SCAN+rVV10": {"on_each_member's_sign": {"agree": 2, "disagree": 0}, "on_each_pair's_order": {"agree": 1, "disagree": 0}, "mean_difference": -0.005, "mean_absolute_difference_as_percent_of_the_mean_size": 1.9, "mean_absolute_difference_in_changes_between_members_as_percent_of_their_mean_size": 2.6}, "RPBE against r²SCAN+rVV10": {"on_each_member's_sign": {"agree": 1, "disagree": 0, "too_close_to_tell": 1}, "on_each_pair's_order": {"agree": 1, "disagree": 0}, "mean_difference": -0.06, "mean_absolute_difference_as_percent_of_the_mean_size": 22.6, "mean_absolute_difference_in_changes_between_members_as_percent_of_their_mean_size": 10.3}}}, {"quantity": "the largest rise on the whole way from the reactants to the products, any desorption included, in eV", "methods_and_checks": ["Plane-wave PAW DFT on slabs in the DFT code, with no zero-point terms. A learned potential proposed the structures, r²SCAN+rVV10 converged them, and any other method is a single point on those. This sort of step missed our check against measurements. Against 3 measured activation energies of hydrides' and HCl's sticking on Si(001) and Ge(001), with zero-point terms added and the lowest of our mechanisms for each, r²SCAN+rVV10 was off by 0.33 eV on average (98% of their mean size), and too low in each. On the same structures the error was 0.26 eV (77%) in HSE06-D3(BJ), 0.21 eV (62%) in rev-vdW-DF2, 0.19 eV (57%) in RPBE. An apparent activation energy of sticking is only a rough measure of the saddle's energy from the gas. RPBE has no dispersion term, so can put a state that dispersion binds, as it does a large adsorbed molecule, far too high. The methods' agreement is therefore also counted without it."], "members": [{"member": "H", "r²SCAN+rVV10": 0.07, "HSE06-D3(BJ)": 0.11, "rev-vdW-DF2": 0.07, "RPBE": 0.03}, {"member": "none", "note": "Its own record lists a doubt.", "r²SCAN+rVV10": 0.46, "HSE06-D3(BJ)": 0.6, "rev-vdW-DF2": 0.45, "RPBE": 0.38}], "agreement": {"margin": 0.03, "all methods but RPBE": {"on_each_member's_sign": {"agree": 2, "disagree": 0}, "on_each_pair's_order": {"agree": 1, "disagree": 0}}, "all methods": {"on_each_member's_sign": {"agree": 1, "disagree": 0, "too_close_to_tell": 1}, "on_each_pair's_order": {"agree": 1, "disagree": 0}}, "HSE06-D3(BJ) against r²SCAN+rVV10": {"on_each_member's_sign": {"agree": 2, "disagree": 0}, "on_each_pair's_order": {"agree": 1, "disagree": 0}, "mean_difference": 0.09, "mean_absolute_difference_as_percent_of_the_mean_size": 34.0, "mean_absolute_difference_in_changes_between_members_as_percent_of_their_mean_size": 25.6}, "rev-vdW-DF2 against r²SCAN+rVV10": {"on_each_member's_sign": {"agree": 2, "disagree": 0}, "on_each_pair's_order": {"agree": 1, "disagree": 0}, "mean_difference": -0.005, "mean_absolute_difference_as_percent_of_the_mean_size": 1.9, "mean_absolute_difference_in_changes_between_members_as_percent_of_their_mean_size": 2.6}, "RPBE against r²SCAN+rVV10": {"on_each_member's_sign": {"agree": 1, "disagree": 0, "too_close_to_tell": 1}, "on_each_pair's_order": {"agree": 1, "disagree": 0}, "mean_difference": -0.06, "mean_absolute_difference_as_percent_of_the_mean_size": 22.6, "mean_absolute_difference_in_changes_between_members_as_percent_of_their_mean_size": 10.3}}}, {"quantity": "the saddle's energy from the gas, in eV", "methods_and_checks": ["Plane-wave PAW DFT on slabs in the DFT code, with no zero-point terms. A learned potential proposed the structures, r²SCAN+rVV10 converged them, and any other method is a single point on those. This sort of step missed our check against measurements. Against 3 measured activation energies of hydrides' and HCl's sticking on Si(001) and Ge(001), with zero-point terms added and the lowest of our mechanisms for each, r²SCAN+rVV10 was off by 0.33 eV on average (98% of their mean size), and too low in each. On the same structures the error was 0.26 eV (77%) in HSE06-D3(BJ), 0.21 eV (62%) in rev-vdW-DF2, 0.19 eV (57%) in RPBE. An apparent activation energy of sticking is only a rough measure of the saddle's energy from the gas. RPBE has no dispersion term, so can put a state that dispersion binds, as it does a large adsorbed molecule, far too high. The methods' agreement is therefore also counted without it."], "members": [{"member": "H", "r²SCAN+rVV10": -0.28, "HSE06-D3(BJ)": -0.37, "rev-vdW-DF2": -0.48, "RPBE": 0.02}, {"member": "none", "note": "Its own record lists a doubt.", "r²SCAN+rVV10": -0.23, "HSE06-D3(BJ)": -0.22, "rev-vdW-DF2": -0.19, "RPBE": 0.39}], "agreement": {"margin": 0.03, "all methods but RPBE": {"on_each_member's_sign": {"agree": 2, "disagree": 0}, "on_each_pair's_order": {"agree": 1, "disagree": 0}}, "all methods": {"on_each_member's_sign": {"agree": 0, "disagree": 1, "too_close_to_tell": 1}, "on_each_pair's_order": {"agree": 1, "disagree": 0}}, "HSE06-D3(BJ) against r²SCAN+rVV10": {"on_each_member's_sign": {"agree": 2, "disagree": 0}, "on_each_pair's_order": {"agree": 1, "disagree": 0}, "mean_difference": -0.04, "mean_absolute_difference_as_percent_of_the_mean_size": 19.6, "mean_absolute_difference_in_changes_between_members_as_percent_of_their_mean_size": 200.0}, "rev-vdW-DF2 against r²SCAN+rVV10": {"on_each_member's_sign": {"agree": 2, "disagree": 0}, "on_each_pair's_order": {"agree": 1, "disagree": 0}, "mean_difference": -0.08, "mean_absolute_difference_as_percent_of_the_mean_size": 47.1, "mean_absolute_difference_in_changes_between_members_as_percent_of_their_mean_size": 480.0}, "RPBE against r²SCAN+rVV10": {"on_each_member's_sign": {"agree": 0, "disagree": 1, "too_close_to_tell": 1}, "on_each_pair's_order": {"agree": 1, "disagree": 0}, "mean_difference": 0.46, "mean_absolute_difference_as_percent_of_the_mean_size": 180.4, "mean_absolute_difference_in_changes_between_members_as_percent_of_their_mean_size": 640.0}}}, {"quantity": "the adsorption energy, in eV", "methods_and_checks": ["Plane-wave PAW DFT on slabs in the DFT code, with no zero-point terms. A learned potential proposed the structures, r²SCAN+rVV10 converged them, and any other method is a single point on those. This sort of step missed our check against measurements. Against 3 measured activation energies of hydrides' and HCl's sticking on Si(001) and Ge(001), with zero-point terms added and the lowest of our mechanisms for each, r²SCAN+rVV10 was off by 0.33 eV on average (98% of their mean size), and too low in each. On the same structures the error was 0.26 eV (77%) in HSE06-D3(BJ), 0.21 eV (62%) in rev-vdW-DF2, 0.19 eV (57%) in RPBE. An apparent activation energy of sticking is only a rough measure of the saddle's energy from the gas. RPBE has no dispersion term, so can put a state that dispersion binds, as it does a large adsorbed molecule, far too high. The methods' agreement is therefore also counted without it."], "members": [{"member": "H", "r²SCAN+rVV10": -0.35, "HSE06-D3(BJ)": -0.48, "rev-vdW-DF2": -0.55, "RPBE": 0.0}, {"member": "none", "note": "Its own record lists a doubt.", "r²SCAN+rVV10": -0.69, "HSE06-D3(BJ)": -0.82, "rev-vdW-DF2": -0.64, "RPBE": 0.01}], "agreement": {"margin": 0.03, "all methods but RPBE": {"on_each_member's_sign": {"agree": 2, "disagree": 0}, "on_each_pair's_order": {"agree": 1, "disagree": 0}}, "all methods": {"on_each_member's_sign": {"agree": 0, "disagree": 0, "too_close_to_tell": 2}, "on_each_pair's_order": {"agree": 0, "disagree": 0, "too_close_to_tell": 1}}, "HSE06-D3(BJ) against r²SCAN+rVV10": {"on_each_member's_sign": {"agree": 2, "disagree": 0}, "on_each_pair's_order": {"agree": 1, "disagree": 0}, "mean_difference": -0.13, "mean_absolute_difference_as_percent_of_the_mean_size": 25.0, "mean_absolute_difference_in_changes_between_members_as_percent_of_their_mean_size": 0.0}, "rev-vdW-DF2 against r²SCAN+rVV10": {"on_each_member's_sign": {"agree": 2, "disagree": 0}, "on_each_pair's_order": {"agree": 1, "disagree": 0}, "mean_difference": -0.075, "mean_absolute_difference_as_percent_of_the_mean_size": 24.0, "mean_absolute_difference_in_changes_between_members_as_percent_of_their_mean_size": 73.5}, "RPBE against r²SCAN+rVV10": {"on_each_member's_sign": {"agree": 0, "disagree": 0, "too_close_to_tell": 2}, "on_each_pair's_order": {"agree": 0, "disagree": 0, "too_close_to_tell": 1}, "mean_difference": 0.525, "mean_absolute_difference_as_percent_of_the_mean_size": 101.0, "mean_absolute_difference_in_changes_between_members_as_percent_of_their_mean_size": 102.9}}}, {"quantity": "the reaction energy, in eV", "methods_and_checks": ["Plane-wave PAW DFT on slabs in the DFT code, with no zero-point terms. A learned potential proposed the structures, r²SCAN+rVV10 converged them, and any other method is a single point on those. This sort of step missed our check against measurements. Against 3 measured activation energies of hydrides' and HCl's sticking on Si(001) and Ge(001), with zero-point terms added and the lowest of our mechanisms for each, r²SCAN+rVV10 was off by 0.33 eV on average (98% of their mean size), and too low in each. On the same structures the error was 0.26 eV (77%) in HSE06-D3(BJ), 0.21 eV (62%) in rev-vdW-DF2, 0.19 eV (57%) in RPBE. An apparent activation energy of sticking is only a rough measure of the saddle's energy from the gas. RPBE has no dispersion term, so can put a state that dispersion binds, as it does a large adsorbed molecule, far too high. The methods' agreement is therefore also counted without it."], "members": [{"member": "H", "r²SCAN+rVV10": -2.63, "HSE06-D3(BJ)": -2.77, "rev-vdW-DF2": -2.6, "RPBE": -2.09}, {"member": "none", "note": "Its own record lists a doubt.", "r²SCAN+rVV10": -2.32, "HSE06-D3(BJ)": -2.33, "rev-vdW-DF2": -1.91, "RPBE": -1.32}], "agreement": {"margin": 0.03, "all methods but RPBE": {"on_each_member's_sign": {"agree": 2, "disagree": 0}, "on_each_pair's_order": {"agree": 1, "disagree": 0}}, "all methods": {"on_each_member's_sign": {"agree": 2, "disagree": 0}, "on_each_pair's_order": {"agree": 1, "disagree": 0}}, "HSE06-D3(BJ) against r²SCAN+rVV10": {"on_each_member's_sign": {"agree": 2, "disagree": 0}, "on_each_pair's_order": {"agree": 1, "disagree": 0}, "mean_difference": -0.075, "mean_absolute_difference_as_percent_of_the_mean_size": 3.0, "mean_absolute_difference_in_changes_between_members_as_percent_of_their_mean_size": 41.9}, "rev-vdW-DF2 against r²SCAN+rVV10": {"on_each_member's_sign": {"agree": 2, "disagree": 0}, "on_each_pair's_order": {"agree": 1, "disagree": 0}, "mean_difference": 0.22, "mean_absolute_difference_as_percent_of_the_mean_size": 8.9, "mean_absolute_difference_in_changes_between_members_as_percent_of_their_mean_size": 122.6}, "RPBE against r²SCAN+rVV10": {"on_each_member's_sign": {"agree": 2, "disagree": 0}, "on_each_pair's_order": {"agree": 1, "disagree": 0}, "mean_difference": 0.77, "mean_absolute_difference_as_percent_of_the_mean_size": 31.1, "mean_absolute_difference_in_changes_between_members_as_percent_of_their_mean_size": 148.4}}}]}